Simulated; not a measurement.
{"formula": "SrRhGa6", "space_group": "P4/mmm", "property": "Bader charges", "method": {"name": "r²SCAN, with Bader's analysis of the density", "program": "our DFT code", "known_error": "In our tests on over 100 crystals, our DFT code's and VASP's mean charges of an element differed by 0.01 e in the median, and by about 0.3 e at most, in perchlorates, where our DFT code's match a calculation with all the electrons."}, "notes": ["Sites are numbered by element in the order of the structure's list, and are given only where an element's atoms differ by 0.05 e or more.", "A Bader charge is not an oxidation state: in a salt it's usually smaller, and in an alloy it also counts how the atoms share the space.", "Our own script averages the atoms' charges, and gives any maximum of the density on a bond between two like atoms of a non-metal or metalloid to those atoms.", "Electrons between the atoms, as in an electride, count as an atom's unless the density has a maximum there."], "values": {"mean_charges_e": {"Sr": 1.35, "Rh": -1.04, "Ga": -0.05}, "charges_of_unlike_sites_e": {"Ga1": -0.54, "Ga2": 0.19}, "mean_basin_volumes_Å3": {"Sr": 18.9, "Rh": 20.5, "Ga": 18.9}}, "structure": {"cell": {"a": 4.316, "c": 8.2}, "sites": [["Sr", "1a", 0, 0, 0], ["Rh", "1b", 0, 0, 0.5], ["Ga", "2h", 0.5, 0.5, 0.1511], ["Ga", "4i", 0, 0.5, 0.335]], "relaxed_in": "r²SCAN", "starting_structure": "a calculated one from the Alexandria database"}, "ground_state": {"method": "r²SCAN", "program": "our DFT code", "energy_above_hull_meV_per_atom": 18, "magnetic_order": "none"}, "run_times": {"this_property": ["Our DFT code, r²SCAN single point with Bader charges (8 atoms, 576 k-points): 20 s on 4 vCPUs (AMD EPYC)."]}}